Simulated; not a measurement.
{"film": "amorphous In–Ga–Zn oxide (In:Ga:Zn = 3:1:2)", "defect": "one added H", "method": "Plane-wave PAW DFT in VASP 6.6.1, with the potentials In_d, Ga_d_GW, Zn, O and H, at 450 eV, in a periodic amorphous cell of about 72 metal atoms, made self-consistent at the one k-point (¼, ¼, ¼). Each run begins with a rough one in PBEsol, which in a charged cell gives a BRMIX warning, as it starts from neutral atoms. Every run is a single point at a structure that r²SCAN relaxed in our DFT code, in a cell that a learned potential had quenched. A defect's structure is a minimum from a search about one site. It needn't be the lowest there, nor its charge the stable one. The cell has one defect for about 100 O, and a uniform background cancels any charge. Its O are matched to the perfect film's by the least movement, which also names any vacant site, and a distance from the defect is from the nearest of that site and its H. r²SCAN and LAK are meta-GGAs, and HSE06 is a screened hybrid. A shift is a core electron's binding energy, as XPS sees it, less its element's mean in the perfect cell. An initial-state shift has no hole, and is that of the depth of r²SCAN's 1s level, for the metals too. A shift with the hole comes from the cost in total energy of taking an electron from one atom's O 1s, In 3d, Ga 2p or Zn 2p shell and out of the cell, while the valence electrons relax, without spin, and the atoms and the other core electrons are held. That cost less the 1s level's depth is set against its mean over eight O, or two atoms of that metal, drawn at random from the perfect cell, and the difference is added to the initial-state shift. A defect's cell is aligned with the perfect one on the levels of the half of the atoms that lie furthest from the defect. The atoms described are any hydroxyl's O, the nearest metal to any H on metal and, where electrons are trapped, the nearby metal or pair of metals whose spheres gain most s electrons in r²SCAN. Beside an H, those must also match the metals that hold the electrons in our DFT code. If that leaves no O or no metal, the most changed one is added, which is that within 4 Å whose 1s level the defect moves most, up or down. In, Ga and Zn count as bonded to O within 2.65, 2.35 and 2.5 Å, and to H within 2.45, 2.2 and 2.25, and H to O within 1.3.", "film's_making": "The film is modelled by 7 cubic, periodic and stoichiometric cells of 168 atoms, with no surface and no hydrogen of their own. A learned potential cooled each from a melt, at 10 K/ps from 1,900 to 700 K, at no pressure. 1 more of this film's cells was dropped for beginning to crystallise. r²SCAN relaxed the cells to zero pressure, though a cube keeps a shear stress of about 1 GPa, and aged them: it put a vacancy (neutral, and +2) or a proton at each O, or a hydride beside each metal atom, relaxed, undid that and relaxed again, and kept any form that was over 0.04 eV lower with no O–O or metal–metal bond. A wider search can still find lower ones. A sputtered or ALD film isn't made so, and its structure may differ.", "known_errors": "An initial-state shift can have the wrong sign beside a defect: in our first 450 or so defects, r²SCAN's hole added 0.4 to 1.0 eV at a hydroxyl, and took 0.3 to 1.0 eV from a metal with trapped electrons, 0.2 ± 0.1 from a hydride's metal and 0.1 ± 0.2 from an O beside a vacancy. Beside a charged defect that was alone, with no free carriers, the shifts would be roughly 0.2 eV higher for each positive charge and lower for each negative one, which can be 100% of them, and that isn't added. The few drawn atoms leave the zero of the shifts with a hole unsure by about 0.04 eV, or 8% of a shift of 0.5 eV. In five defects' cells, a cutoff of 600 eV or four k-points moved r²SCAN's shifts by at most 0.01 eV, or 2% of their mean size. Between gases, such shifts were within about 5% of those of PySCF with all electrons, though each metal had only two or three gases. No larger cell was tried, and no second code has repeated a film.", "lab_check": "Against hydroxyls' measured O 1s shifts in eight crystalline hydroxides and oxyhydroxides, r²SCAN's were 14% (0.16 eV) off on average, mostly too small, which passes our bar of 25%. LAK's and HSE06's were 12% off. In amorphous InGaZnO₄, ZnGa₂O₄ and ZnAl₂O₄, seven separations of O 1s from a metal's line, less the same in that metal's own oxide, were 92% (0.23 eV) off in r²SCAN, which misses that bar, though the sources themselves scatter by 0.1 to 0.3 eV. The shifts of metal–metal bonds in GaSe and InSe had the right sign and were 33% too small, but are too few for a test. No shift at a vacancy or a hydride was checked.", "series": "XPS shifts: added H atoms in amorphous In–Ga–Zn oxide (In:Ga:Zn = 3:1:2)", "cell": {"name": "cell 7, site 112", "atoms_with_no_defect": "In36 Ga12 Zn24 O96", "side_Å": 12.89, "film's_density_g/cm³": 6.19}, "charge": "−1", "hydrogen_is": "H on metal", "atoms_within_4_Å_of_the_defect_or_described_below,_by_their_numbers_in_this_cell,_xyz_in_Å": "H 168: 0.00 0.00 0.00; Zn 49: -1.62 -0.51 0.10; In 3: 1.06 -1.32 -0.89; In 32: 1.10 0.71 1.74; O 161: 0.48 2.29 0.59; O 88: -1.16 -1.50 -1.59; O 104: 1.90 -1.27 1.13; O 115: 2.53 0.60 -0.69; In 6: 1.10 2.15 -1.44; O 109: -0.47 -0.12 2.84; O 119: -2.68 1.07 0.20; O 164: 0.45 0.59 -2.88; O 75: -1.97 -2.15 1.01; In 35: -1.50 2.87 0.24; O 112: 0.54 -3.45 -0.41; In 25: -1.26 -0.61 -3.48; O 89: -0.64 3.34 -1.64; In 22: -1.59 -3.50 -0.74; In 1: -1.17 -2.25 2.99; O 126: 2.43 -2.31 -2.04; O 108: 3.06 1.07 2.27; In 33: 3.84 -0.40 0.89", "about_this_form": ["This form came from a search for H on metal, which usually isn't the lowest at this charge: in r²SCAN a hydroxyl beside a metal–metal bond is often lower."], "atoms": [{"line": "O 1s of atom 161", "is": "the most changed O within 4 Å", "neighbours_(and_how_many_O_each_metal_has)": "In at 2.05 Å (5 O), In at 2.09 Å (6 O), In at 2.13 Å (6 O)", "from_the_defect_Å": 2.41, "in_the_perfect_film": "Zn at 2.13 Å (5 O), In at 2.16 Å (6 O), In at 2.18 Å (6 O), In at 2.20 Å (6 O)", "moved_from_there_Å": 1.2, "initial-state_shift_in_r²SCAN_eV": -0.46, "of_which_the_change_from_the_perfect_film_eV": -0.42, "shift_with_the_hole_eV": {"r²SCAN": -0.54, "LAK": -0.54, "HSE06": -0.53}}, {"line": "Zn 2p of atom 49", "is": "the nearest metal to an H on metal", "neighbours": "O at 1.91, 1.91 and 2.01 Å; H at 1.70 Å; nearest metal In at 2.97 Å", "from_the_defect_Å": 1.7, "in_the_perfect_film": "O at 1.97, 1.99, 2.12, 2.13 and 2.15 Å; nearest metal In at 3.10 Å", "moved_from_there_Å": 0.46, "initial-state_shift_in_r²SCAN_eV": 0.56, "of_which_the_change_from_the_perfect_film_eV": 0.7, "shift_with_the_hole_eV": {"r²SCAN": 0.24, "LAK": 0.19, "HSE06": 0.26}}], "other_atoms_within_4_Å": {"columns": "the atom (and its neighbours), its distance from the defect in Å, its initial-state shift in r²SCAN, and the change in that from the perfect film, in eV", "rows": ["In 3 (5 O and 1 H, was 5 O) 1.91 0.32 0.00", "In 32 (5 O and 1 H, was 6 O) 2.18 -0.07 0.22", "O 88 (In3Zn) 2.47 -0.15 -0.37", "O 104 (In4) 2.55 -0.29 -0.26", "O 115 (In4) 2.69 -0.15 -0.08", "In 6 (6 O) 2.81 -0.14 0.00", "O 109 (In3Zn) 2.88 -0.06 0.24", "O 119 (InGaZn, was In2GaZn) 2.90 0.48 0.13", "O 164 (In2Ga) 2.97 0.04 0.07", "O 75 (In2Zn2) 3.08 -0.14 0.34", "In 35 (6 O) 3.25 -0.64 -0.41", "O 112 (In3Ga) 3.52 -0.28 -0.01", "In 25 (6 O) 3.75 0.08 0.01", "O 89 (In2GaZn) 3.78 -0.37 -0.19", "In 22 (6 O) 3.92 -0.16 0.05", "In 1 (6 O) 3.92 0.28 0.28", "O 126 (In3) 3.93 -0.37 -0.01", "O 108 (In3Zn) 3.96 -0.35 0.02", "In 33 (6 O) 3.96 -0.31 -0.27"]}, "initial-state_shifts_in_r²SCAN_of_the_cell's_96_O": {"mean_change_from_the_perfect_film_of_the_12_within_4_Å_eV": -0.05, "greatest_eV": {"here": 0.94, "at_the_same_sites_in_the_perfect_film": 0.93}, "number_over_+0.8_eV": {"here": 2, "at_the_same_sites_in_the_perfect_film": 1}}, "rough_addition_to_the_shifts_beside_the_defect_if_it_were_alone,_with_no_background_or_free_carriers,_as_a_point_charge_in_the_film's_calculated_static_permittivity_eV": -0.19, "mean_seconds_for_one_hole_on_16_vCPUs,_with_the_last_two_starting_from_r²SCAN's_orbitals": {"the start in PBEsol": 242, "r²SCAN": 418, "LAK": 538, "HSE06": 2632}, "run_times": ["r²SCAN ground state, with core levels and field gradients, in VASP, 2 runs (168 to 169 atoms): 660 to 721 s each on 16 vCPUs (AMD EPYC).", "single points with a core hole in r²SCAN, then LAK, then HSE06, in VASP, 2 runs (169 atoms): 3,498 to 4,165 s each on 16 vCPUs (AMD EPYC, Intel Xeon).", "LAK ground state, with core levels and field gradients, in VASP (169 atoms): 984 s on 16 vCPUs (AMD EPYC).", "HSE06 ground state, with core levels and field gradients, in VASP (169 atoms): 3,881 s on 16 vCPUs (AMD EPYC)."]}